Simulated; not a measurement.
{"formula": "ScSb3Te6", "space_group": "R-3m", "property": "lattice thermal conductivity", "of": {"temperature_K": 600}, "method": {"name": "the phonons' Boltzmann equation with three-phonon, four-phonon and isotope scattering, and wave-like tunnelling between branches, on forces from r²SCAN+rVV10", "program": "The DFT code, phono3py 4.13 and FourPhonon 1.3, with our own scripts for the force constants", "known_error": "Our test against measurement left out runs that failed such a check."}, "notes": ["The conductivity is the ordered model's. Scattering by disorder is left out, so the disordered alloy's may be several times lower, above all where it mixes unlike masses.", "Wavevectors q are in the reciprocal axes of the conventional cell.", "The values leave out spin–orbit coupling.", "The remaining notes are on the crystal's structure and ground state.", "Without spin–orbit coupling, a narrow gap in r²SCAN+rVV10 of a compound of Sb, Te, Hg or Tl can be too wide as well as too narrow."], "caution": "Some of these results are doubtful; see the notes after them.", "values": {"conductivity_W_per_m_K": null}, "structure": {"cell": {"a": 8.486, "c": 31.159}, "sites": [["Sc", "6c", 0, 0, 0.3897], ["Sb", "18h", 0.166, 0.834, 0.9348], ["Te", "3a", 0, 0, 0], ["Te", "6c", 0, 0, 0.2133], ["Te", "9e", 0.5, 0, 0], ["Te", "18h", 0.1575, 0.8425, 0.5524]], "relaxed_in": "r²SCAN+rVV10", "starting_structure": "an ordered model of a disordered alloy, made by putting other elements into a structure from the Materials Project or the Crystallography Open Database and relaxing it with the learned potential PET-OMat"}, "ground_state": {"method": "r²SCAN+rVV10", "program": "dft", "energy_above_hull_meV_per_atom": 8, "magnetic_order": "none"}, "notes_on_the_results": {"notes": ["The conductivity isn't settled, since much of the heat would pass by tunnelling between modes, which this method overestimates in a crystal of weakly bound layers, chains or molecules.", "The solution itself came to 0.82 W/(m K), as a mean over directions. That and the figures below may be far off, and count as no values. The force constants were fitted to the forces in 70 randomly displaced supercells, with Born charges found by perturbation theory with r²SCAN.", "By direction, the solution came to 1.04 W/(m K) in the plane of a and b, and 0.38 along c. The lowest isn't settled, since much of it is tunnelling between modes, which this method overestimates across weakly bound layers or chains.", "The heat capacity is 1.27 MJ/(m³ K). In displacements as large as classical thermal motion's, the cubic forces are 30% of the harmonic ones. The strongest bonds set that figure, which says little of a loosely held atom. Over all the modes, most of which carry little heat, the phonons' widths are on average 6.3% of their frequencies. Four-phonon collisions make 12% of the scattering of those that carry the heat.", "Half of the heat is carried by phonons below 24 cm⁻¹, and nine tenths below 65, in a spectrum that reaches 215 and whose widest gap runs from 165 to 178. Half is carried by free paths of over 17 nm, in modes that hold 0.71% of the heat capacity. Half is carried by phonons that are faster than 1.6 km/s, and half by those that live longer than 11 ps. These medians follow whichever modes still carry the heat, so more scattering can raise them.", "By frequency, in steps of 10 cm⁻¹ from zero, the shares of the heat are 5, 26, 35, 15, 4, 3, 3, 2, 1 and 1%, with 5% above 100. By branch, counted from the lowest at each wavevector, the first 6 carry 31, 22, 28, 1, 0 and 1%, and the other 54 together 16%.", "These are the 8 modes with the largest shares of the heat on this mesh of 441 wavevectors, each with its number of equivalent wavevectors, its frequency, speed and lifetime, and their joint share: branch 3 at q = (1/7, 0, 0), ×6, 22 cm⁻¹, 3.2 km/s, 17 ps, 5.5%; branch 3 at q = (0, 1/7, 1/3), ×6, 22 cm⁻¹, 3.0 km/s, 24 ps, 5.2%; branch 3 at q = (0, 0, 1/3), ×2, 8 cm⁻¹, 2.3 km/s, 140 ps, 3.7%; branch 2 at q = (1/7, 0, 1/3), ×6, 12 cm⁻¹, 1.7 km/s, 44 ps, 3.3%; branch 1 at q = (1/7, 0, 0), ×6, 11 cm⁻¹, 1.8 km/s, 29 ps, 3.0%; branch 2 at q = (1/7, 0, 0), ×6, 13 cm⁻¹, 2.0 km/s, 24 ps, 3.0%; branch 1 at q = (1/7, 0, 1/3), ×6, 11 cm⁻¹, 1.4 km/s, 54 ps, 2.6%; branch 3 at q = (1/7, 0, 1/3), ×6, 24 cm⁻¹, 2.9 km/s, 11 ps, 2.5%. The modes nearest Γ also stand for the longer waves that the mesh misses, so their shares, and those of the lowest frequencies, depend on the mesh.", "It would be 12% higher without four-phonon scattering, the same with one isotope of each element, and 1% lower by relaxation times, which treat every collision as resisting the flow. Tunnelling between modes gives 27% of it, or 0.22 W/(m K), which is left out of the shares of the heat above. Tunnelling isn't calculated again for any figure in grains, with one isotope or without four-phonon scattering. Our own correction for the longest sound waves, which phono3py's mesh samples poorly, gives 10% of the conductivity. In grains of 100 nm, whose walls scatter every phonon, it is 0.68 W/(m K), or 83% as much.", "At 600 K its phonons are strongly damped. Heat then also shifts their frequencies, which is left out, and can change the value by a third or more.", "A separate calculation of its harmonic spectrum, by frozen waves, found no imaginary mode at its own wavevectors."]}, "run_times": {"this_property": ["Drawing of randomly displaced supercells: 2 s on 4 vCPUs (AMD EPYC).", "r²SCAN+rVV10 single point, 74 runs: from 16 s (60 atoms, 4 k-points) to 65 s (100 atoms, 4 k-points) on 16 vCPUs, summing to 40 min.", "r²SCAN DFPT permittivity and Born charges with their ground state (20 atoms, 108 k-points, 256-point k-mesh for the density and further k-points of its own for the field's response): 7.1 min on 16 vCPUs (AMD EPYC).", "phono3py and FourPhonon, phonon Boltzmann transport with three-phonon scattering and randomly sampled four-phonon processes, after a fit of force constants to given forces (20 atoms, 441 three-phonon q-points): 5.9 min on 16 vCPUs (Intel Xeon).", "Together these used 14 vCPU-hours."]}}